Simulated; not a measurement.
{"title": "OH• taking H from (*O)₃Si(CH₃), on α-cristobalite SiO₂(101) with 4.9 single silanols per nm²", "sort": "abstraction by a radical", "process": "chemical etching, by neutral molecules or atoms in a vacuum, with no ions, light or solvent", "equation": "(*O)₃Si(CH₃) + OH(g) → (*O)₃Si(CH₂•) + H₂O(g)", "notation": "A star marks an atom that is bound to the rest of the solid, a dot a dangling bond, and (g) one molecule or atom in the gas.", "surface": "α-cristobalite SiO₂(101) with 4.9 single silanols per nm². On the reacting Si atom, CH₃ took the place of OH.", "molecules": ["OH, hydroxyl radical"], "series": [{"series": "A radical takes an atom from the surface (the surface: α-cristobalite SiO₂(101) with 4.9 single silanols per nm²; the site: 1; the bond: to CH₃; the atom's end groups: (CH₃); the atom's bonds to the solid: 3)", "what_changes": "the etchant", "here": "OH"}], "method": {"slab": "The slab was cut from the bulk crystal, with two sheets of tetrahedra. Its lowest layers are held at the bulk's places, and their cut bonds are capped with H. Its top was annealed with the learned potential PET-MAD-S 1.6, and r²SCAN+rVV10 then chose among several forms. For this record DFT relaxed all but the 40 held atoms of the slab's 114 (Si₃₂CH₁₈O₆₃), in a periodic cell of 12.86 by 12.86 Å at 99° (1.63 nm²) that is 25 Å high. The cell's sides and the held atoms' places were set beforehand, with our DFT code, another plane-wave PAW code.", "dft": "Plane-wave PAW DFT in VASP 6.6.1, with a cutoff of 500 eV, the Γ point alone, Gaussian smearing of 0.01 eV and a dipole correction. Each gas is one molecule in a box, at the same cutoff. The PAW datasets are VASP's C_GW_new, H_GW, O_GW_new and Si, whose projectors are applied in real space on slabs. Structures were converged on r²SCAN+rVV10's own forces, to 0.03 eV/Å unless a doubt says otherwise, by our optimiser, in which a learned potential only chooses the next point. Each energy is then a single point from a fresh start, with its total moment held at a whole number. Where a closed shell on a slab had orbitals that polarise easily, or a narrow gap, a start with opposed moments was tried too, and a triplet if that won, if the gap was narrow or, in r²SCAN+rVV10, if one atom had filled and empty levels close together. A molecule with a small gap was tried at other total moments. Other methods began from r²SCAN+rVV10's moments, and on a slab kept an open shell's total. The lowest state is given, and that search can miss a lower one. The values in HSE06-D3(BJ), rev-vdW-DF2 and RPBE are such single points on r²SCAN+rVV10's structures, and not those methods' own minima or saddles. RPBE has no dispersion term, so can put a state that dispersion binds, as it does a large adsorbed molecule, far too high. Short launches in RPBE start each run, seed its spins, and print the charges of r²SCAN+rVV10's orbitals, which they then hold still. Their energies and forces, of which VASP can warn, aren't used. HSE06's exact exchange is on VASP's coarser grid (PRECFOCK = Fast), which by an estimate puts about 1% of such cases off by 0.02 to 0.05 eV, or over 10% of a small value.", "search": "Paths were searched with the potential PET-MAD (PET-MAD-S 1.6, learned from r²SCAN without spin), with D3(BJ) added. From 3 choices of reacting atoms it relaxed 179 poses with the bonds half made, tried to climb from 36 of them to saddles, and drove the bonds from 42 other starts, and found 6 paths, repeats included. 4 of the lowest paths were then tried in DFT. The record gives one that runs downhill from the gas if there is one, and otherwise the lowest, preferring those without side reactions. Each saddle has a negative curvature in DFT, and was followed down on both sides. A lower path, or another reaction altogether, may exist. Any barrier between the gas and the path's start wasn't searched for in DFT. Beside those counts, a second search from 40 new starts, with another learned potential, offered DFT two further paths. The path that is given came from it. The lowest product was also sought by a second search, from new starts.", "clusters": "A value “on a cluster” is the slab's in HSE06-D3(BJ), plus the named method's less HSE06-D3(BJ)'s on CH7OSi, which is cut from each structure around the reacting atoms, with H on its 3 cut bonds. A gas is its own cluster. Those runs are PySCF's, all-electron and scalar-relativistic (X2C), with density fitting and no counterpoise correction. The functionals are in x2c-TZVPPall with added diffuse functions, and the VV10 and rVV10 terms are evaluated on densities that were converged without them. CCSD(T) is on restricted Hartree–Fock orbitals in x2c-TZVPPall, with a frozen core, and without the empty natural orbitals that MP2 and HSE06 hardly fill. MP2 adds those orbitals and the step to x2c-QZVPPall with diffuse functions, without extrapolating. Whatever the cluster leaves out, such as most of a molecule's binding by dispersion, stays the hybrid's. As a test of the cut, the change from r²SCAN+rVV10 to HSE06-D3(BJ) in the reaction energy differs by 0.01 eV between cluster and slab, or 2% of that value. In six steps of deposition, ωB97M-V's values on a cluster lay a mean 0.07 eV (6%) from its values on the whole slab in our DFT code, mostly binding more, and 0.19 eV (25%) for one adsorption.", "zero_point_terms": "They are harmonic, from the vibrations of 7 atoms at and around the reacting bonds, with all the others held. DFT's are from central differences of 0.03 Å, which soften the turning of an X–H, so that a free H₂'s or HF's reads up to about 200i cm⁻¹. "}, "known_errors": ["For five abstractions of H from silanes and germane by H or Br atoms in the gas, whose measured activation energies are 0.03 to 0.22 eV, r²SCAN+rVV10 and HSE06-D3(BJ) gave no barrier, and CCSD(T) on r²SCAN+rVV10's paths was 67% too low, so all missed our mark. These checks, and any counts of repeated searches, are from calculations in our DFT code, another code. The quickest 26 of 28 steps that were searched afresh in both codes had the same sort of outcome, though in one a search found only a part of the path. Their r²SCAN+rVV10 barriers and other energies differed by a mean 0.018 eV (under 2%), and by at most 0.05 eV but for two reaction energies (0.13 and 0.28 eV), whose searches probably found different products. The other 2 weren't compared.", "In a random 44 steps with a whole barrier, a harder search from another seed moved that by a mean 0.04 eV (3%), and lowered no highest saddle by over 0.05 eV, but in two it found only a barrier 0.3 or 0.5 eV (5 or 48%) higher. Of eight with a partial or stray path, it lowered one by 1.05 eV (75% of those barriers' mean). Of 11 with no barrier, it gave a saddle in one. ", "Energies are electronic ones, extrapolated to no smearing, with no zero-point, thermal or entropy terms and no spin–orbit coupling. They hold for this slab and coverage, and the slab's size wasn't varied for this case."], "doubts": ["Semilocal DFT spreads an unpaired electron too widely, which usually lowers a radical's barriers, and can remove them.", "Some of these results are doubtful; see the notes after them."], "reacting_bonds": {"mechanism_searched": "The radical takes H from C, and leaves with it.", "site_and_mechanism": "directly", "bonds_to_form": ["O115–H112"], "bonds_to_break": ["C111–H112"]}, "outcome": "One saddle was found on the path. The step's largest rise is from the path's end to the products apart.", "values": [{"quantity": "barrier", "definition": "The energy of the saddle less that of the path's start.", "eV": {"r²SCAN+rVV10": 0.01, "CCSD(T) on a cluster": 0.15, "HSE06-D3(BJ)": 0.05, "rev-vdW-DF2": -0.07, "RPBE": -0.01, "ωB97M-V on a cluster": 0.12}, "agreement": "The slab's 3 methods with dispersion disagree on the sign, and span 0.12 eV.", "zero_point_term_to_add_eV": {"r²SCAN+rVV10": -0.04}}, {"quantity": "saddle's energy from the gas", "definition": "The energy of the saddle less that of the reactants apart. It's negative where the saddle lies below the gas's level.", "eV": {"r²SCAN+rVV10": -0.56, "CCSD(T) on a cluster": -0.27, "HSE06-D3(BJ)": -0.44, "rev-vdW-DF2": -0.68, "RPBE": -0.28, "ωB97M-V on a cluster": -0.32}, "agreement": "The slab's 3 methods with dispersion agree on the sign, and span 0.24 eV, or 43% of r²SCAN+rVV10's value. RPBE, without dispersion, has the same sign as r²SCAN+rVV10.", "zero_point_term_to_add_eV": {"r²SCAN+rVV10": 0.03}}, {"quantity": "reverse barrier", "definition": "The energy of the saddle less that of the path's end.", "eV": {"r²SCAN+rVV10": 0.81, "CCSD(T) on a cluster": 1.02, "HSE06-D3(BJ)": 0.84, "rev-vdW-DF2": 0.7, "RPBE": 0.77, "ωB97M-V on a cluster": 0.93}, "agreement": "The slab's 3 methods with dispersion span 0.14 eV, or 17% of r²SCAN+rVV10's value.", "zero_point_term_to_add_eV": {"r²SCAN+rVV10": -0.04}}, {"quantity": "largest rise", "definition": "Each method's own largest rise from one state to a later one, between the reactants and the products, among the states that it calculated. In r²SCAN+rVV10 it's from the path's end to the products apart.", "eV": {"r²SCAN+rVV10": 0.67, "CCSD(T) on a cluster": 0.62, "HSE06-D3(BJ)": 0.62, "rev-vdW-DF2": 0.61, "RPBE": 0.32, "ωB97M-V on a cluster": 0.62}, "agreement": "The slab's 3 methods with dispersion span 0.06 eV, or 9% of r²SCAN+rVV10's value.", "zero_point_term_to_add_eV": {"r²SCAN+rVV10": -0.09}}, {"quantity": "adsorption energy", "definition": "The energy of the path's start less that of the reactants apart. It's negative where the gas binds, before it reacts. Only places near the reacting sites were searched.", "eV": {"r²SCAN+rVV10": -0.57, "CCSD(T) on a cluster": -0.42, "HSE06-D3(BJ)": -0.49, "rev-vdW-DF2": -0.61, "RPBE": -0.28, "ωB97M-V on a cluster": -0.45}, "agreement": "The slab's 3 methods with dispersion agree on the sign, and span 0.12 eV, or 21% of r²SCAN+rVV10's value. RPBE, without dispersion, has the same sign as r²SCAN+rVV10.", "zero_point_term_to_add_eV": {"r²SCAN+rVV10": 0.07}}, {"quantity": "reaction energy", "definition": "The energy of the products apart less that of the reactants apart. It's negative where the step releases energy. The surface after was relaxed from this path's end, and may not be in its lowest form.", "eV": {"r²SCAN+rVV10": -0.7, "CCSD(T) on a cluster": -0.68, "HSE06-D3(BJ)": -0.65, "rev-vdW-DF2": -0.77, "RPBE": -0.74, "ωB97M-V on a cluster": -0.63}, "agreement": "The slab's 3 methods with dispersion agree on the sign, and span 0.12 eV, or 17% of r²SCAN+rVV10's value. RPBE, without dispersion, has the same sign as r²SCAN+rVV10.", "zero_point_term_to_add_eV": {"r²SCAN+rVV10": -0.03}}, {"quantity": "reaction energy before anything leaves", "definition": "The energy of the path's end less that of the reactants apart.", "eV": {"r²SCAN+rVV10": -1.37, "CCSD(T) on a cluster": -1.29, "HSE06-D3(BJ)": -1.28, "rev-vdW-DF2": -1.38, "RPBE": -1.05, "ωB97M-V on a cluster": -1.25}, "agreement": "The slab's 3 methods with dispersion agree on the sign, and span 0.10 eV, or 7% of r²SCAN+rVV10's value. RPBE, without dispersion, has the same sign as r²SCAN+rVV10.", "zero_point_term_to_add_eV": {"r²SCAN+rVV10": 0.07}}, {"quantity": "desorption energy of what leaves", "definition": "The energy of the products apart less that of the path's end. It includes the surface's relaxation afterwards, and no barrier to it was searched for.", "eV": {"r²SCAN+rVV10": 0.67, "CCSD(T) on a cluster": 0.62, "HSE06-D3(BJ)": 0.62, "rev-vdW-DF2": 0.61, "RPBE": 0.32, "ωB97M-V on a cluster": 0.62}, "agreement": "The slab's 3 methods with dispersion agree on the sign, and span 0.06 eV, or 9% of r²SCAN+rVV10's value. RPBE, without dispersion, has the same sign as r²SCAN+rVV10.", "zero_point_term_to_add_eV": {"r²SCAN+rVV10": -0.09}}], "rate_constants": {"about": "log₁₀ of rates in s⁻¹ over one saddle at one site, by harmonic transition-state theory. Each takes its method's energies, and r²SCAN+rVV10's quantum vibrations of the atoms that the zero-point terms cover, with those under 50 cm⁻¹ raised to that. The spread is that of the methods with dispersion. It isn't the whole error, since tunnelling, other paths, anharmonic motion and the other atoms' entropy are left out. None is given where a barrier is too low for the theory, or from a molecule that the method binds by under 3kT. They haven't been checked against measurements, and aren't rates of growth or etching.", "tables": [{"of": "From the gas over the saddle. It's for a free site and an ideal gas at 1 Torr, and holds while adsorbed molecules mostly desorb again. None is given where they would mostly fill the site.", "rates": [{"celsius": 250, "log10_per_second": {"r²SCAN+rVV10": null, "CCSD(T) on a cluster": 4.9, "HSE06-D3(BJ)": null, "rev-vdW-DF2": null, "RPBE": 5.0, "ωB97M-V on a cluster": null}}, {"celsius": 600, "log10_per_second": {"r²SCAN+rVV10": null, "CCSD(T) on a cluster": 4.0, "HSE06-D3(BJ)": 4.9, "rev-vdW-DF2": null, "RPBE": 4.0, "ωB97M-V on a cluster": 4.3}}]}, {"of": "From the path's start over the saddle. The molecule can desorb instead, so this doesn't rank gases by how readily they react. Another stretch of the step rises by more than this barrier, so the whole step can be slower.", "rates": [{"celsius": 25, "log10_per_second": {"r²SCAN+rVV10": null, "CCSD(T) on a cluster": 10.2, "HSE06-D3(BJ)": null, "rev-vdW-DF2": null, "RPBE": null, "ωB97M-V on a cluster": 10.7}}, {"celsius": 250, "log10_per_second": {"r²SCAN+rVV10": null, "CCSD(T) on a cluster": 11.0, "HSE06-D3(BJ)": null, "rev-vdW-DF2": null, "RPBE": null, "ωB97M-V on a cluster": 11.3}}, {"celsius": 600, "log10_per_second": {"r²SCAN+rVV10": null, "CCSD(T) on a cluster": 11.5, "HSE06-D3(BJ)": null, "rev-vdW-DF2": null, "RPBE": null, "ωB97M-V on a cluster": 11.6}}]}, {"of": "Backwards from the path's end over the saddle. The molecule can desorb instead, so this doesn't rank gases by how readily they react.", "rates": [{"celsius": 25, "log10_per_second": {"r²SCAN+rVV10": -1.4, "CCSD(T) on a cluster": -5.1, "HSE06-D3(BJ)": -1.9, "rev-vdW-DF2": 0.4, "RPBE": -0.8, "ωB97M-V on a cluster": -3.5}, "spread_in_decades": 5.5}, {"celsius": 250, "log10_per_second": {"r²SCAN+rVV10": 3.9, "CCSD(T) on a cluster": 1.8, "HSE06-D3(BJ)": 3.6, "rev-vdW-DF2": 4.9, "RPBE": 4.3, "ωB97M-V on a cluster": 2.7}, "spread_in_decades": 3.1}, {"celsius": 600, "log10_per_second": {"r²SCAN+rVV10": 6.7, "CCSD(T) on a cluster": 5.4, "HSE06-D3(BJ)": 6.5, "rev-vdW-DF2": 7.3, "RPBE": null, "ωB97M-V on a cluster": 6.0}, "spread_in_decades": 1.9}]}]}, "notes": ["A separate search over sites and conformers found no product of this equation alone that lies more than 0.05 eV below this path's.", "In the potential, 4 of the 6 paths that were found reached the product with no saddle."], "states": {"about": "All of these are r²SCAN+rVV10's, unless a key names another method. An atom's number is its place in the cell, and a bonded neighbour is any atom within about 1.3 times the sum of the covalent radii, which at a saddle can be a mere contact. Energies count from the surface before the step, with any arriving gas far away. An imaginary wavenumber is from DFT's curvature along a direction that the optimiser's model gave, so its size is roughly a lower limit. Stiff vibrations are the harmonic ones above 1300 cm⁻¹, of the atoms around the reacting bonds alone. An atom's moment is that within its Voronoi cell. A slab's gap and edges are those of the whole thin slab at its k-points, surface states and underside included, so they aren't the material's own. Where a molecule has no bound empty level, its LUMO is a state of its box. The dipole is the whole cell's, and is positive where its positive end is on top. Bader's charges are from VASP's smooth valence density, in basins that critic2 found, and in tests lay up to 0.23 e from those of our DFT code (about 6% of Si's, and 10% of H's). ", "in_order": [{"state": "the surface before the step", "is": "a minimum", "lengths_Å": {"C111–H112": 1.09}, "stiff_vibrations_per_cm": [1432, 1441, 3028, 3111, 3119], "bonded_neighbours_Å": {"C111": "H113 1.09, H112 1.09, H114 1.09, Si81 1.83", "H112": "C111 1.09"}, "bader_charges_e": {"C111": -0.71, "H112": -0.04}, "gap_eV": {"r²SCAN+rVV10": 6.63, "HSE06-D3(BJ)": 7.57}, "band_edges_from_the_vacuum_eV": {"r²SCAN+rVV10": {"highest_filled": -7.98, "lowest_empty": -1.35}, "HSE06-D3(BJ)": {"highest_filled": -8.83, "lowest_empty": -1.27}}, "dipole_e_Å": 0.15}, {"state": "the arriving gas", "is": "a molecule of HO", "stiff_vibrations_per_cm": [3692], "bonded_neighbours_Å": {"O115": "H116 0.97"}, "bader_charges_e": {"O115": -0.61}, "moments_muB": {"molecule": 1.0, "O115": 0.95}, "homo_lumo_gap_eV": {"r²SCAN+rVV10": 2.33, "HSE06-D3(BJ)": 4.09}}, {"state": "the path's start", "is": "a minimum", "energy_eV": -0.57, "lengths_Å": {"O115–H112": 1.84, "C111–H112": 1.1}, "stiff_vibrations_per_cm": [1383, 1420, 2851, 3067, 3120, 3440], "bonded_neighbours_Å": {"C111": "H113 1.09, H114 1.09, H112 1.10, Si81 1.84", "H112": "C111 1.10", "O115": "H116 0.99"}, "bader_charges_e": {"C111": -0.72, "H112": 0.07, "O115": -0.71, "sum over the atoms from the gas": -0.06}, "moments_muB": {"cell": 1.0, "O115": 0.85}, "gap_eV": {"r²SCAN+rVV10": 2.33, "HSE06-D3(BJ)": 3.96}, "dipole_e_Å": -0.06}, {"state": "the saddle", "is": "a saddle", "energy_eV": -0.56, "lengths_Å": {"O115–H112": 1.52, "C111–H112": 1.15}, "angles_deg": {"C111–H112–O115": 162}, "stiff_vibrations_per_cm": [1318, 1394, 2134, 3063, 3128, 3483], "bonded_neighbours_Å": {"C111": "H113 1.09, H114 1.09, H112 1.15, Si81 1.84", "H112": "C111 1.15", "O115": "H116 0.98"}, "bader_charges_e": {"C111": -0.75, "H112": 0.17, "O115": -0.8}, "moments_muB": {"cell": 1.0, "O115": 0.71, "C111": 0.16}, "gap_eV": {"r²SCAN+rVV10": 2.37, "HSE06-D3(BJ)": 3.96}, "dipole_e_Å": -0.08}, {"state": "the path's end", "is": "a minimum", "energy_eV": -1.37, "lengths_Å": {"O115–H112": 0.96, "C111–H112": 4.26}, "stiff_vibrations_per_cm": [1378, 1649, 3123, 3224, 3580, 3820], "bonded_neighbours_Å": {"C111": "H114 1.08, H113 1.09, Si81 1.82", "H112": "O115 0.96", "O115": "H112 0.96, H116 0.97"}, "bader_charges_e": {"C111": -0.8, "H112": 0.66, "O115": -1.29}, "moments_muB": {"cell": 1.0, "C111": 0.77}, "gap_eV": {"r²SCAN+rVV10": 3.22, "HSE06-D3(BJ)": 4.04}, "dipole_e_Å": 0.08}, {"state": "the surface after the step", "is": "a minimum", "stiff_vibrations_per_cm": [1384, 3121, 3219], "bonded_neighbours_Å": {"C111": "H113 1.09, H114 1.09, Si81 1.82"}, "bader_charges_e": {"C111": -0.79}, "moments_muB": {"cell": 1.0, "C111": 0.77}, "gap_eV": {"r²SCAN+rVV10": 3.23, "HSE06-D3(BJ)": 4.03}, "band_edges_from_the_vacuum_eV": {"r²SCAN+rVV10": {"highest_filled": -6.41, "lowest_empty": -3.18}, "HSE06-D3(BJ)": {"highest_filled": -6.94, "lowest_empty": -2.91}}, "dipole_e_Å": 0.15}, {"state": "the leaving gas", "is": "a molecule of H₂O", "lengths_Å": {"O115–H112": 0.96}, "stiff_vibrations_per_cm": [1632, 3777, 3881], "bonded_neighbours_Å": {"H112": "O115 0.96", "O115": "H116 0.96, H112 0.96"}, "bader_charges_e": {"H112": 0.61, "O115": -1.22}, "homo_lumo_gap_eV": {"r²SCAN+rVV10": 7.19, "HSE06-D3(BJ)": 7.95}}]}, "structures": {"about": "Positions in Å of the reacting groups and the atoms that hold them, with the vacuum along +z. The minima and saddles are r²SCAN+rVV10's. The slab is periodic in its plane, so two bonded atoms may be printed a cell apart.", "the path's start": "Si81 5.08 12.32 12.82; C111 4.97 11.62 14.52; H112 4.08 10.98 14.60; H113 5.85 11.03 14.77; H114 4.87 12.41 15.27; O115 3.09 9.62 15.35; H116 3.66 8.99 14.85", "the saddle": "Si81 5.07 12.31 12.82; C111 5.03 11.66 14.54; H112 4.13 10.97 14.70; H113 5.93 11.07 14.78; H114 4.92 12.44 15.29; O115 3.23 9.88 15.26; H116 3.72 9.16 14.79", "the path's end": "Si81 5.07 12.33 12.83; C111 4.94 11.61 14.49; H112 2.22 8.51 15.56; H113 5.82 11.22 15.01; H114 4.01 11.54 15.05; O115 2.74 9.28 15.31; H116 3.51 8.92 14.83"}, "notes_on_the_results": {"doubts": ["One of the potential's lowest adsorbed complexes reacted as DFT relaxed it, by this step or another, so there may be a way with no barrier."]}, "run_times": ["relaxations with the learned potential PET-MAD and D3(BJ) (114 atoms): 119 s on 8 vCPUs (AMD EPYC).", "search for the step's paths with the learned potential PET-MAD and D3(BJ) (116 atoms): 3,114 s on 16 vCPUs (AMD EPYC).", "starts for a second search with the learned potential PET-MAD and D3(BJ) (116 atoms): 326 s on 8 vCPUs (AMD EPYC).", "searches for saddles and their ends with a learned potential, and not DFT (116 atoms): 40 s on one shared H100.", "single points on a second search's paths with the learned potential PET-MAD and D3(BJ) (116 atoms): 157 s on 4 vCPUs (AMD EPYC).", "search for the lowest product with the learned potential PET-MAD and D3(BJ) (116 atoms): 286 s on 16 vCPUs (AMD EPYC).", "first guesses at the step's saddles with the learned potential PET-MAD and D3(BJ) (116 atoms): 336 s on 16 vCPUs (AMD EPYC).", "relaxations with a learned potential, and not DFT (113 atoms): 18 s on one shared H100.", "checks of the proposed structures with the learned potential PET-MAD and D3(BJ) (116 atoms): 45 s on 8 vCPUs (AMD EPYC).", "single points of a molecule or a capped cluster in HSE06-D3(BJ), ωB97M-V, r²SCAN+rVV10, in a triple-zeta basis, in PySCF, 7 runs (2 to 10 atoms): 10 to 140 s each on 8 vCPUs (AMD EPYC, Intel Xeon).", "CCSD(T) of a molecule or a capped cluster in a triple-zeta basis, with MP2 in a quadruple-zeta one, in PySCF, 7 runs (2 to 10 atoms): 7 to 138 s each on 8 vCPUs (AMD EPYC)."]}